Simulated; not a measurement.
{"material": "amorphous SiO₂/largely crystalline HfO₂ with an oxide layer of 75% Gd and 25% Ge", "family": "dipole layers between amorphous silica and largely crystalline hafnia", "design": {"dopant": "Ge", "codopant": "Gd", "share": 75}, "added_cations_1e14_per_cm2": {"Gd": 5.44, "Ge": 1.81}, "method": "Learned potentials made this structure. NEP89 quenched the two films, and PET-MAD relaxed them, and then, with every mass set to 25 u, melted the middle of the stack at 5000 K, held it at 3200 K for 4.5 ps, cooled it to 1400 K in 9 ps and then to 100 K, and relaxed it. r²SCAN in VASP at 420 eV (PAW, Γ point, dipole correction) then relaxed it for up to 12 steps, towards 0.12 eV/Å. Atoms tagged 0 stayed where the potentials put them, and those tagged 2 moved as one body. A threshold shift is the vacuum step of a blank, which is the same stack with a layer of HfO₂, less this stack's. The learned potential is poor for open 4f shells, so it melted Y in place of Gd, and only the DFT relaxation tells the two apart. There Gd is trivalent, with its 4f electrons held in the core, so their levels are left out of the gap. Our DFT code has no PAW file of Eu, Gd or Yb with 4f in the core, so VASP calculated these cells. The undoped ones are our DFT code's.", "check_against_measurements": "This method missed its check: for six elements, differences between mean shifts were 0.32 V off, where 0.25 was allowed and predicting no change gives 0.44. That supports a large change's direction, and not its size. The other quantities are unchecked. Measured with Gd alone, in other stacks: about −0.35 V from a cap of unknown dose, though +0.11 V without the gate's silicon overlayer (Caraveo-Frescas et al., Applied Physics Letters, 2012). No measured shift was compared for Ge.", "limits": "There is no silicon channel, gate metal or fixed charge, and the layer was put at the interface by hand. The potentials have no explicit long-range electrostatics. PET-MAD's energies favour large dipoles more than r²SCAN's do, so it probably exaggerates differences between layers. The slab's free faces can set its gap. The melt's height is fixed by an assumed volume for each oxide, which the added thickness mostly repeats.", "note": "This is one small glass. Its step scatters from glass to glass by 0.6 to 1.2 V, depending on the layer, so only the mean of many is a prediction. A state's shares are of its weight inside VASP's PAW spheres, and another division would give other shares.", "zero_of_the_shifts": "The blank only adds HfO₂ to HfO₂, which should shift nothing, yet its vacuum step lies 0.26 ± 0.05 V from that of the stack with no layer, for an unknown cause. So the zero of these shifts is unsure by about that much, and those from the blank were mostly more negative than the measured ones.", "threshold_shift_of_all_cells_V": {"mean": -0.382, "standard_error": 0.074, "cells": 127, "mean_from_the_stack_with_no_layer": -0.122}, "r2SCAN": {"vacuum_step_hafnia_less_silica_eV": -0.629, "slab_gap_eV": 4.051, "highest_filled_state_shares": {"O": 0.94, "Si": 0.0, "Hf": 0.05, "Gd": 0.01, "Ge": 0.0}, "lowest_empty_state_shares": {"O": 0.17, "Si": 0.01, "Hf": 0.09, "Gd": 0.72, "Ge": 0.02}, "threshold_shift_V": -1.011, "largest_force_left_eV_per_angstrom": 0.099, "dopants": {"Gd": {"effective_coordination_number": 5.45, "oxygen_bond_angstrom": 2.285, "share_of_its_oxygens_on_Si": 0.27, "share_of_its_oxygens_on_Hf": 0.8}, "Ge": {"effective_coordination_number": 4.2, "oxygen_bond_angstrom": 1.8, "share_of_its_oxygens_on_Si": 0.0, "share_of_its_oxygens_on_Hf": 0.75}}, "Si_O_Si_bridges": 44, "oxygens_on_one_Si": 8, "O_O_bonds": 0}, "HSE06_on_that_structure": {"slab_gap_eV": 5.023}, "structure_from_the_learned_potentials": {"cell_angstrom": [10.5, 10.5, 29.0], "elements": "O O Si O Si O Si O O O O Si O Si O O Si O O O O O O Si O O O O Si O O O Si Si Si O O Si O O Si O Si O O Si Si O O Si O Si Si O Si Si O O O O O O O O O O O Si O O Si Si O O Hf Hf O O O Hf Hf O O O O Hf Hf O Hf O Hf Hf O O O O O O O Hf Hf O O O O O O O O O Hf Hf O O O Hf Hf O O Hf O Hf O O O O Hf O Hf Hf O Hf Hf O O O O O Hf O Hf O O O O O Gd O Gd Ge O O O Gd Ge O O O O Gd Gd O Gd O O", "tags": "000011001110110101010000001100001000010110110011101011110100011001001010111221221112122122212111212211112111122112121222212221112221122212121221111111111111111111111", "positions_angstrom": [[2.664, 7.051, 7.413], [5.564, 3.476, 7.884], [6.219, 0.589, 6.914], [2.446, 10.055, 8.824], [5.08, 2.211, 11.027], [6.074, 10.469, 13.058], [6.163, 3.412, 6.384], [1.375, 8.033, 5.38], [10.458, 8.22, 12.016], [6.613, 6.725, 9.952], [1.685, 10.183, 12.889], [8.824, 4.387, 7.202], [4.953, 6.095, 11.915], [5.707, 10.086, 11.506], [7.292, 1.156, 8.026], [0.344, 5.581, 11.226], [5.41, 6.345, 5.89], [4.017, 7.16, 9.719], [6.736, 7.254, 5.581], [0.433, 10.091, 10.32], [0.376, 8.959, 7.631], [8.032, 5.595, 7.882], [9.531, 3.603, 8.442], [0.558, 3.048, 8.464], [3.46, 4.846, 8.462], [6.916, 9.828, 6.18], [5.442, 2.81, 12.452], [6.878, 10.279, 10.392], [0.179, 8.973, 6.033], [4.008, 6.889, 5.196], [3.392, 2.081, 8.484], [5.607, 4.732, 5.566], [0.692, 3.975, 11.446], [7.649, 8.38, 6.372], [3.836, 6.4, 8.34], [9.908, 4.815, 6.061], [5.872, 1.86, 5.917], [0.373, 9.85, 11.961], [5.21, 6.528, 7.489], [1.178, 7.712, 9.77], [9.019, 1.83, 12.233], [7.77, 8.082, 7.982], [5.263, 7.118, 10.766], [9.153, 7.024, 9.94], [9.162, 8.438, 5.734], [3.307, 0.58, 7.862], [7.89, 6.819, 8.966], [9.746, 0.389, 12.547], [9.981, 3.144, 12.161], [0.934, 4.253, 5.956], [1.96, 3.95, 12.404], [4.21, 3.451, 8.748], [7.387, 1.17, 9.678], [7.09, 8.644, 14.769], [1.092, 9.205, 9.095], [6.046, 9.805, 14.589], [0.987, 2.714, 5.334], [4.166, 3.421, 10.416], [1.383, 4.032, 7.485], [1.86, 5.415, 5.322], [4.829, 0.07, 7.61], [1.024, 3.222, 10.001], [8.611, 1.648, 10.621], [2.594, 0.757, 6.407], [7.766, 3.491, 6.402], [6.292, 2.299, 10.014], [0.278, 0.039, 5.527], [2.464, 6.873, 5.793], [5.251, 8.579, 11.452], [0.528, 1.597, 7.716], [0.037, 7.108, 10.782], [1.073, 1.298, 6.186], [2.342, 6.808, 20.02], [1.573, 1.231, 15.943], [6.246, 3.277, 18.385], [2.459, 8.616, 23.383], [0.988, 8.619, 21.99], [7.655, 3.408, 19.791], [8.959, 8.627, 21.782], [2.461, 1.614, 23.382], [8.828, 8.679, 19.648], [8.092, 5.668, 15.251], [2.688, 6.077, 17.638], [1.313, 10.367, 23.804], [7.896, 5.263, 17.819], [2.46, 5.112, 23.381], [10.376, 3.365, 22.267], [10.15, 3.223, 20.073], [7.713, 5.118, 23.367], [3.758, 6.865, 23.753], [5.123, 6.866, 22.277], [3.585, 8.48, 19.719], [3.757, 10.365, 23.758], [4.88, 8.441, 18.067], [10.444, 5.072, 18.301], [10.172, 6.903, 20.109], [8.96, 1.616, 21.785], [5.66, 6.549, 16.306], [0.992, 5.115, 21.984], [5.121, 10.366, 22.28], [3.59, 5.196, 19.565], [4.937, 6.927, 20.087], [7.533, 8.472, 17.829], [4.911, 3.36, 20.162], [3.705, 8.62, 21.797], [7.557, 10.31, 19.781], [7.676, 6.825, 19.858], [4.09, 1.672, 14.476], [4.538, 10.34, 20.027], [6.235, 8.617, 21.984], [5.124, 3.365, 22.277], [8.862, 1.495, 19.643], [10.06, 10.343, 20.197], [6.237, 1.614, 21.991], [10.299, 6.62, 16.378], [10.378, 6.866, 22.266], [0.946, 6.946, 18.432], [9.01, 6.87, 23.735], [6.567, 10.364, 23.802], [7.712, 8.618, 23.369], [8.963, 5.118, 21.782], [5.913, 2.335, 14.377], [1.313, 3.366, 23.804], [9.008, 10.369, 23.746], [3.709, 1.613, 21.797], [6.533, 0.622, 15.525], [6.295, 6.853, 18.401], [10.046, 1.316, 17.953], [7.715, 1.615, 23.373], [10.375, 10.369, 22.27], [3.757, 3.362, 23.753], [0.941, 10.256, 17.288], [3.575, 1.743, 19.648], [6.237, 5.118, 21.983], [6.568, 3.37, 23.798], [1.315, 6.864, 23.798], [2.067, 0.99, 18.612], [9.008, 3.368, 23.738], [8.928, 5.053, 19.711], [3.709, 5.112, 21.797], [2.64, 0.219, 14.597], [0.991, 1.617, 21.988], [6.569, 6.868, 23.797], [2.516, 3.548, 19.311], [5.24, 5.058, 18.335], [2.003, 9.181, 15.776], [6.143, 10.39, 18.156], [7.976, 2.077, 13.507], [3.586, 7.774, 16.42], [6.425, 5.16, 15.571], [4.483, 9.452, 14.981], [9.738, 10.179, 15.939], [7.551, 1.647, 17.934], [8.761, 1.588, 16.005], [9.298, 5.178, 16.576], [6.587, 3.43, 16.2], [9.824, 3.544, 16.266], [4.904, 1.764, 18.136], [10.191, 8.619, 18.083], [3.962, 4.474, 12.636], [8.817, 8.27, 15.995], [4.54, 0.69, 11.125], [0.9, 2.992, 17.971], [5.368, 4.457, 14.359], [2.222, 8.723, 18.248]]}, "structure_after_r2SCAN": {"cell_angstrom": [10.5, 10.5, 29.0], "elements": "O O Si O Si O Si O O O O Si O Si O O Si O O O O O O Si O O O O Si O O O Si Si Si O O Si O O Si O Si O O Si Si O O Si O Si Si O Si Si O O O O O O O O O O O Si O O Si Si O O Hf Hf O O O Hf Hf O O O O Hf Hf O Hf O Hf Hf O O O O O O O Hf Hf O O O O O O O O O Hf Hf O O O Hf Hf O O Hf O Hf O O O O Hf O Hf Hf O Hf Hf O O O O O Hf O Hf O O O O O Gd O Gd Ge O O O Gd Ge O O O O Gd Gd O Gd O O", "tags": "000011001110110101010000001100001000010110110011101011110100011001001010111221221112122122212111212211112111122112121222212221112221122212121221111111111111111111111", "positions_angstrom": [[2.664, 7.051, 7.413], [5.564, 3.476, 7.884], [6.219, 0.589, 6.914], [2.446, 10.055, 8.824], [5.225, 2.084, 10.922], [6.285, 10.317, 12.835], [6.163, 3.412, 6.384], [1.375, 8.033, 5.38], [10.52, 8.112, 11.998], [6.629, 6.617, 9.935], [1.947, 9.912, 12.638], [8.824, 4.387, 7.202], [5.001, 5.991, 11.964], [5.853, 9.958, 11.299], [7.292, 1.156, 8.026], [0.383, 5.512, 11.171], [5.41, 6.345, 5.89], [4.03, 7.077, 9.757], [6.736, 7.254, 5.581], [0.427, 9.99, 10.284], [0.376, 8.959, 7.631], [8.032, 5.595, 7.882], [9.531, 3.603, 8.442], [0.558, 3.048, 8.464], [3.46, 4.846, 8.462], [6.916, 9.828, 6.18], [5.409, 2.496, 12.425], [7.052, 10.153, 10.23], [0.179, 8.973, 6.033], [4.008, 6.889, 5.196], [3.392, 2.081, 8.484], [5.607, 4.732, 5.566], [0.776, 3.932, 11.418], [7.649, 8.38, 6.372], [3.836, 6.4, 8.34], [9.908, 4.815, 6.061], [5.872, 1.86, 5.917], [0.518, 9.707, 11.903], [5.21, 6.528, 7.489], [1.215, 7.645, 9.718], [9.215, 1.694, 12.084], [7.77, 8.082, 7.982], [5.297, 6.988, 10.78], [9.179, 7.0, 9.918], [9.162, 8.438, 5.734], [3.307, 0.58, 7.862], [7.903, 6.807, 8.963], [10.019, 0.333, 12.568], [10.065, 3.072, 12.08], [0.934, 4.253, 5.956], [2.04, 3.897, 12.377], [4.21, 3.451, 8.748], [7.564, 1.091, 9.63], [7.5, 8.216, 14.166], [1.123, 9.151, 9.069], [6.406, 9.346, 14.211], [0.987, 2.714, 5.334], [4.331, 3.346, 10.384], [1.383, 4.032, 7.485], [1.86, 5.415, 5.322], [4.829, 0.07, 7.61], [1.096, 3.19, 9.97], [8.894, 1.434, 10.472], [2.594, 0.757, 6.407], [7.766, 3.491, 6.402], [6.577, 2.272, 10.12], [0.278, 0.039, 5.527], [2.464, 6.873, 5.793], [5.35, 8.475, 11.378], [0.528, 1.597, 7.716], [0.076, 7.034, 10.738], [1.073, 1.298, 6.186], [2.829, 6.068, 19.502], [1.842, 0.648, 15.602], [6.701, 2.577, 17.967], [2.939, 7.892, 22.862], [1.468, 7.896, 21.469], [8.141, 2.767, 19.314], [9.439, 7.904, 21.262], [2.941, 0.891, 22.862], [9.299, 7.981, 19.157], [8.561, 5.017, 14.742], [3.188, 5.37, 17.132], [1.793, 9.644, 23.283], [8.423, 4.673, 17.312], [2.94, 4.389, 22.86], [10.856, 2.642, 21.747], [10.629, 2.537, 19.578], [8.193, 4.394, 22.846], [4.238, 6.141, 23.232], [5.603, 6.143, 21.757], [4.042, 7.77, 19.236], [4.236, 9.642, 23.237], [5.325, 7.745, 17.626], [10.936, 4.367, 17.762], [10.673, 6.17, 19.601], [9.44, 0.893, 21.264], [6.283, 6.075, 15.907], [1.471, 4.391, 21.464], [5.6, 9.643, 21.759], [4.078, 4.489, 19.039], [5.4, 6.218, 19.603], [8.001, 7.799, 17.388], [5.392, 2.655, 19.667], [4.185, 7.897, 21.276], [8.069, 9.621, 19.304], [8.172, 6.136, 19.401], [4.358, 1.159, 14.444], [5.013, 9.631, 19.534], [6.715, 7.894, 21.463], [5.604, 2.642, 21.756], [9.346, 0.82, 19.159], [10.575, 9.623, 19.665], [6.717, 0.891, 21.47], [10.818, 5.951, 15.833], [10.858, 6.143, 21.745], [1.423, 6.218, 17.936], [9.49, 6.146, 23.215], [7.047, 9.641, 23.281], [8.192, 7.894, 22.848], [9.443, 4.395, 21.262], [6.152, 1.843, 14.201], [1.793, 2.643, 23.283], [9.488, 9.646, 23.225], [4.189, 0.89, 21.276], [6.903, 0.063, 15.239], [6.782, 6.193, 17.972], [10.491, 0.633, 17.492], [8.194, 0.892, 22.852], [10.855, 9.646, 21.749], [4.237, 2.638, 23.232], [1.306, 9.524, 16.932], [4.031, 1.033, 19.152], [6.717, 4.394, 21.462], [7.048, 2.646, 23.278], [1.795, 6.14, 23.278], [2.542, 0.237, 18.153], [9.488, 2.644, 23.218], [9.439, 4.355, 19.199], [4.189, 4.389, 21.276], [2.988, -0.292, 14.33], [1.471, 0.894, 21.467], [7.049, 6.145, 23.276], [3.035, 2.833, 18.759], [5.753, 4.385, 17.831], [2.408, 8.608, 15.394], [6.602, 9.708, 17.68], [8.08, 1.832, 13.248], [4.04, 7.15, 15.947], [6.922, 4.583, 15.268], [4.877, 8.909, 14.6], [10.142, 9.457, 15.53], [8.016, 0.997, 17.514], [9.199, 0.916, 15.52], [9.81, 4.516, 16.048], [7.078, 2.836, 15.854], [10.288, 2.872, 15.713], [5.348, 1.094, 17.652], [10.643, 7.863, 17.598], [4.093, 4.267, 12.677], [9.182, 7.553, 15.461], [4.704, 0.55, 10.85], [1.439, 2.269, 17.338], [5.579, 3.975, 14.311], [2.661, 7.998, 17.794]]}, "run_times": ["melt and quench of 2 cells with the learned potential PET-MAD, 64 runs (165 atoms): 3,140 to 6,475 s each on 4 vCPUs (AMD EPYC, Intel Xeon).", "r²SCAN relaxation in VASP, 128 runs (165 atoms): 1,196 to 7,557 s each on 16 vCPUs (AMD EPYC, Intel Xeon).", "HSE06 single point in VASP, 4 runs (165 atoms): 1,632 to 2,377 s each on 16 vCPUs (AMD EPYC)."]}